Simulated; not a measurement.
{"formula": "CaAl12Si4O27", "space_group": "P-3", "property": "large polarons", "method": {"name": "r²SCAN, by Fröhlich's model and Feynman's solution of it, from the band masses, the Born charges and the vibrations at Γ", "program": "dft", "known_error": "In our tests on six simple semiconductors and halides, the electrons' coupling lay within 20% of the value that follows from measurements in five (listed by Devreese, arXiv:cond-mat/0004497) and was half of it in CuCl (whose measured phonon we took from memory), and holes, edges of d or f bands and compounds of Pb, Bi or Po weren't tested."}, "notes": ["Masses are in electron masses, at the polar phonons' energy from each band edge, and α is the Fröhlich coupling. The model leaves out short-range forces, which can trap a carrier whatever its α.", "Here k is in the reciprocal vectors of the cell that is given.", "The remaining notes are on the crystal's structure and ground state.", "The measured crystal that matches it was made under high pressure, and may be only metastable at normal pressure.", "The gap in r²SCAN is typically 20 to 30% too narrow, by our tests."], "values": {"electron_frohlich_coupling": 2.09, "electron_polaron_binding_meV": 190, "electron_polaron_mass_m_e": 0.71, "hole_frohlich_coupling": null, "hole_polaron_binding_meV": null, "hole_polaron_mass_m_e": null, "mean_longitudinal_polar_phonon_meV": 88}, "structure": {"cell": {"a": 7.232, "c": 8.61}, "sites": [["Ca", "1a", 0, 0, 0], ["Al", "6g", 0.0501, 0.2568, 0.3535], ["Al", "6g", 0.0859, 0.4532, 0.8652], ["Si", "2d", "1/3", "2/3", 0.1413], ["Si", "2d", "1/3", "2/3", 0.5535], ["O", "1b", 0, 0, 0.5], ["O", "2d", "1/3", "2/3", 0.7507], ["O", "6g", 0.045, 0.2252, 0.7587], ["O", "6g", 0.1039, 0.4918, 0.2383], ["O", "6g", 0.1551, 0.6984, 0.0008], ["O", "6g", 0.1648, 0.744, 0.5079]], "relaxed_in": "r²SCAN", "starting_structure": "a measured one from the Crystallography Open Database"}, "ground_state": {"method": "r²SCAN", "program": "dft", "energy_above_hull_meV_per_atom": 27, "magnetic_order": "none"}, "notes_on_the_results": {"notes": ["ε∞ is 3.06 and ε₀ is 11.5, and 1/ε∞ − 1/ε₀, as a mean over directions, is 0.240. The longitudinal polar modes that screen most lie between 42 and 130 meV. One mean stands for them only roughly.", "Electrons, at Γ: the conductivity mass is 0.47, and α uses ⟨√m⟩² = 0.46. Summed over the polar modes, α is 2.09, and with a mean phonon of 88 meV the length √(ħ/2mω) is 9.7 Å. The polaron is bound by 190 meV, and its mass is 0.71.", "Holes, at a point near k = (0.53, −0.28, 0.22): the conductivity mass is 11, and α uses ⟨√m⟩² = 10, over 2 bands. Summed over the polar modes, α is 9.97, and with a mean phonon of 88 meV the length √(ħ/2mω) is 2.0 Å. The polaron is bound by 1190 meV, and its mass is 1400. The bands' mixing, which is left out, would make the polaron heavier. By direction and band, the masses run from about 2.7 to 32 or more, so one mass stands for them only roughly. The polaron's binding and mass are unsure, since so strongly coupled a carrier may well trap itself and hop, which a large polaron's model doesn't describe. Many carriers would lie further from the edge than the band was followed, so the conductivity mass and the polaron's mass are rough. None of these numbers for the holes counts as a value, since in some directions their band turns back short of the energy at which its mass is fitted, so that the fitted masses jump from one direction to the next, and since in r²SCAN another valley at a point near k = (0.1, 0.16, 0.4), or a flat stretch of the band, lies within 0.05 eV of their edge, and the model leaves that out.", "Each band within 0.12 eV of an edge is calculated out to 0.4 Å⁻¹ from it, and interpolated smoothly between the calculated directions. The conductivity mass is from the carriers' mean squared speed in those bands, by Boltzmann's weights. Their kT is set to two fifths of the phonons' energy, so that a parabolic band's current would be carried at that energy.", "For the coupling and the range of masses, a band is taken as a parabola in each direction, which understates α and the polaron's mass where it flattens further out. Where it doesn't reach the phonons' energy, the parabola is fitted where it comes nearest to that, and is rough. In the coupling, a split-off band counts by its Boltzmann factor at 300 K, or is left out if it's over 0.04 eV away and flat in some direction. A polaron's mass is the conductivity mass times the factor that Feynman's whole solution gives for the ellipsoid that best fits its band."]}, "run_times": {"this_property": ["r²SCAN DFPT Γ-point phonons, permittivity and Born charges with their ground state (44 atoms, 24 k-points, further k-points of its own for the field's response): 73 s on 16 vCPUs (AMD EPYC).", "r²SCAN single point with band energies, 4 runs (44 atoms, 24 k-points): from 8 s (bands at 19 k-points) to 41 s (bands at 393 k-points) on 16 vCPUs, summing to 1.8 min.", "r²SCAN single point with band energies (44 atoms, 24 k-points, bands at 1 k-point): 15 s on 4 vCPUs (AMD EPYC).", "Together these used 49 vCPU-minutes."]}}